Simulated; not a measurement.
{"formula": "HfVCr", "space_group": "Imma", "property": "magnetic moments under pressure", "method": {"name": "r²SCAN, from cells of slightly less and more volume with the shape and atoms relaxed, at 0 K", "program": "dft", "known_error": "In our tests of r²SCAN on three strongly magnetic metals, the net moment's fall with pressure was within 12% of the measured one in two of them, but three times too small in YFe₂, and in 29 crystals whose d ln m/d ln V was 1 or more, another meta-GGA found no magnetic order in half, and typically differed by a factor of two in the rest."}, "notes": ["r²SCAN can give V, Cr or Mn moments that are too large, or that the real metal lacks, and may then make it far too soft. In one test, on ten metals in which a third or more of the atoms were of those elements and had at least 1 μB, three bulk moduli were 24 to 43% below the measured ones, and the rest within 18%.", "The values leave out spin–orbit coupling.", "The remaining notes are on the crystal's structure and ground state.", "r²SCAN puts the magnetic metals Cr, Fe and Co too low in energy beside many of their compounds, so one that has been made can seem unstable, most of all where that element is among its competing phases.", "r²SCAN can give a metal moments that are too large, or that the real one lacks, and can choose the wrong order."], "caution": "Some of these results are doubtful; see the notes after them.", "structure": {"cell": {"a": 5.069, "b": 5.143, "c": 7.354}, "sites": [["Hf", "4e", 0, 0.25, 0.6259], ["V", "4a", 0, 0, 0], ["Cr", "4c", 0.25, 0.25, 0.25]], "relaxed_in": "r²SCAN", "starting_structure": "a calculated one from the Open Quantum Materials Database"}, "values": {"log_moment_slope_with_log_volume": 4.55, "hydrostatic_bulk_modulus_GPa": 103}, "ground_state": {"method": "r²SCAN", "program": "dft", "energy_above_hull_meV_per_atom": 32, "magnetic_order": "antiferromagnetic"}, "notes_on_the_results": {"notes": ["With 2% less and more volume (steps of 0.02 in ln V), and the shape and atoms relaxed, in the same magnetic order, the pressure changes by +2.06 and −2.05 GPa, which is a bulk modulus of 103 GPa. Each 1% of volume changes a by 0.49%, b by 0.09% and c by 0.43%.", "The integral of the spin density's size, which is 0.97 μB per atom, changes by −9.31% when squeezed and by +8.87% when stretched, so d ln m/d ln V is 4.55.", "Its elastic constants didn't settle whether the structure is mechanically stable, and these results are for it with its symmetry kept.", "The remaining notes are on the crystal's structure and ground state.", "In its magnetic order, a distortion strains the crystal by up to 0.5%, which is averaged out in the structure that is given."]}, "run_times": {"this_property": ["r²SCAN relaxation in a fixed cell, 9 runs (6 atoms, 10×10×10 k-mesh, spin-polarised): from 66 s (1 step) to 1.8 min (3 steps) on 16 vCPUs (AMD EPYC), summing to 13 min."]}}